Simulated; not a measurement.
{"formula": "LaIr3", "space_group": "R-3m", "property": "relaxed structure and ground state", "method": {"name": "r²SCAN0", "program": "dft", "in_general": "The crystal is relaxed with density functional theory in a plane-wave PAW code, using r²SCAN0, a hybrid of r²SCAN with a quarter of exact exchange, with spin. DFT starts from a learned potential's guess (PET-MAD or PET-OMat) where that lies near the starting structure, and from the starting structure too where the guess goes far. A few collinear magnetic orders are tried wherever a moment survives, and the relaxation keeps the starting symmetry unless such an order lowers it. All this is at 0 K, for perfectly ordered crystals, without zero-point energy, spin–orbit coupling, a Hubbard U or long-range dispersion forces. Here r²SCAN relaxes each crystal first and searches its magnetic orders. r²SCAN0 then relaxes it again on a coarser k-mesh, and its energy is corrected to the usual mesh by the change that r²SCAN shows between the two. In HSE06, where we tested it, that leaves an error of about 2 meV per atom in an insulator, and up to 20 in a metal. Where both functionals give a crystal no moments and a gap of over 0.15 eV, and r²SCAN shows that the coarser mesh displaces its structure, that is corrected in the same way."}, "notes": ["r²SCAN0 began from r²SCAN's result, and ran on a coarser k-mesh. Its energy is corrected to the usual mesh by the change that r²SCAN shows between the two, which in a metal leaves it uncertain by 5 to 20 meV per atom."], "caution": "Some of these results are doubtful; see the notes after them.", "values": {"volume_Å3_per_atom": 18.21, "density_g_per_cm3": 16.31, "formation_energy_eV_per_atom": -0.663, "band_gap_eV": 0.0, "magnetic_order": "none"}, "structure": {"cell": {"a": 5.352, "c": 26.423}, "sites": [["La", "3a", 0, 0, 0], ["La", "6c", 0, 0, 0.139], ["Ir", "3b", 0, 0, 0.5], ["Ir", "6c", 0, 0, 0.3312], ["Ir", "18h", 0.1639, 0.8361, 0.4132]], "relaxed_in": "r²SCAN0", "starting_structure": "a calculated one from the Materials Project", "before_relaxation": {"space_group": "R-3m", "cell": {"a": 5.393, "c": 26.583}, "sites": [["La", "3a", 0, 0, 0], ["La", "6c", 0, 0, 0.1396], ["Ir", "3b", 0, 0, 0.5], ["Ir", "6c", 0, 0, 0.3313], ["Ir", "18h", 0.1641, 0.8359, 0.4134]]}}, "notes_on_the_results": {"notes": ["Relaxed LaIr₃: space group R-3m, 12 atoms in the primitive cell, 18.21 Å³ per atom, 16.31 g/cm³", "Neighbours: La1 has 18 Ir (6 at 3.09 and 12 at 3.41 Å) and 2 La at 3.67 Å. La2 has 12 Ir (6 at 3.10, 3 at 3.18 and 3 at 3.41 Å) and 4 La (3 at 3.42 and 1 at 3.67 Å). Ir1 has 6 Ir at 2.75 Å and 6 La at 3.18 Å [icosahedron]. Ir2 has 9 Ir (3 at 2.59, 3 at 2.64 and 3 at 3.09 Å) and 3 La at 3.09 Å. Ir3 has 7 Ir at 2.59 to 2.75 Å and 5 La (2 at 3.10 and 3 at 3.41 Å) [icosahedron].", "Formation energy: −0.663 eV per atom, from double hcp La (space group P6_3/mmc) and fcc Ir (space group Fm-3m).", "Magnetism: undecided, since a faint moment is favoured on some k-meshes, but vanishes or nearly does on others. The results here are for the state without moments. r²SCAN gives no moments. A start with parallel high spins in r²SCAN0 ends with a net moment of 0.05 μB per formula unit, on 64 k-points. So faint a moment can come from the mesh, and it was tested on two finer ones. On 108 points it is 0.22 μB, and lowers the energy by 0.07 meV per atom. On 196 points it shrinks to 0.02 μB, which is too small for us to count, and lowers the energy by 0.10 meV per atom. Held at its first size there, it raises the energy by 0.20 meV per atom. The DFT code warns that on 196 points the held run is probably on a saddle, so a held moment may lie lower there than is given.", "r²SCAN had relaxed the crystal to 18.54 Å³ per atom.", "Band gap (r²SCAN0): none, so it is a metal."], "on_the_method": {"caveats": ["The DFT code warns that on 196 points the held run is probably on a saddle, so a held moment may lie lower there than is given."]}}, "run_times": {"this_calculation": ["r²SCAN single point, 16 runs (12 atoms): from 9 s (64 k-points) to 1.9 min (196 k-points, spin-polarised, light settings) on 4 vCPUs, summing to 9.3 min.", "r²SCAN single point, 2 runs (12 atoms, 500 k-points, spin-polarised): 13 s each on 16 vCPUs (AMD EPYC).", "r²SCAN relaxation (12 atoms, 196 k-points, 5 steps): 16 s on 4 vCPUs (Intel Xeon 6975P-C).", "r²SCAN0 single point, 4 runs (12 atoms): from 1.7 min (64 k-points) to 9.2 min (108 k-points) on 16 vCPUs (Intel Xeon), summing to 21 min.", "r²SCAN0 single point, 6 runs (12 atoms): from 4.8 min (108 k-points, spin-polarised) to 21 min (196 k-points, spin-polarised) on 32 vCPUs (Intel Xeon), summing to 65 min.", "r²SCAN0 relaxation, 2 runs (12 atoms, 64 k-points, 5 steps): 12 min (spin-polarised) and 17 min on 16 vCPUs.", "Together these used 49 vCPU-hours."]}}